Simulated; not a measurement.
{"formula": "Rb3CeY2S6", "space_group": "C2/m", "property": "relaxed structure and formation energy", "method": {"name": "r²SCAN+rVV10", "program": "dft", "known_error": "On compounds with a large volume per atom in our tests, it missed measured formation enthalpies by 0.06 eV per atom and volumes by 1.7% on average. Its competing phases and elements may have used any of our builds. Put on one zero, their energies agreed within 0.13 meV per atom in nine of ten, but about one magnetic run in fifty ended in another state."}, "notes": ["A learned potential took the relaxation's first steps, and DFT finished it. No distortion of lower symmetry was looked for, except any that an order of spins or orbitals brings, so the crystal may be unstable against one.", "The hull is built from a list of measured and predicted phases of these elements, in the same method. Most of those were relaxed by a learned potential and then loosely by DFT, which in a few left the potential's cell as it was.", "In our tests the cohesive energies of 22 transition metals missed by 0.4 eV per atom on average, and a compound carries its elements' errors in proportion.", "A label such as Rb1 counts that element's sites, in the structure's order.", "The formation energy is relative to bcc Rb, fcc Ce, hcp Y (ferromagnetic in r²SCAN+rVV10, unlike the real metal; the moments lower that metal by about 40 meV per Y atom) and orthorhombic S₈.", "Our list of phases has no other structure of this formula, so none was compared.", "r²SCAN leaves the 4f electron of trivalent Ce at the Fermi level, which can make an insulator a metal. A partly filled 4f shell has several states in r²SCAN, and a calculation can end in one that is up to 0.1 eV per atom above the lowest.", "Beside the open 4f shell of trivalent Ce, Eu or Yb, the gap in r²SCAN+rVV10 usually opens at the 4f levels, and was 4 to 8 times too narrow in our tests on five oxides.", "r²SCAN+rVV10 can choose the wrong magnetic order, or give one to a crystal that really has none.", "The moment on Ce is the spin alone, without the orbital moment, which opposes the spin and is usually larger."], "caution": "Some of these results are doubtful; see the notes after them.", "structure": {"cell": {"a": 7.125, "b": 12.339, "c": 7.967, "beta": 107.36}, "sites": [["Rb", "2a", 0, 0, 0], ["Rb", "4g", 0, 0.3354, 0], ["Ce", "2d", 0, 0.5, 0.5], ["Y", "4h", 0, 0.1669, 0.5], ["S", "4i", 0.2222, 0, 0.6951], ["S", "8j", 0.2369, 0.3286, 0.6959]], "relaxed_in": "r²SCAN+rVV10", "before_relaxation": {"source": "a calculated one from the Alexandria database", "space_group": "C2/m", "cell": {"a": 7.175, "b": 12.428, "c": 8.047, "beta": 107.3}, "sites": [["Rb", "2a", 0, 0, 0], ["Rb", "4g", 0, 0.334, 0], ["Ce", "2d", 0, 0.5, 0.5], ["Y", "4h", 0, 0.1667, 0.5], ["S", "4i", 0.2232, 0, 0.6932], ["S", "8j", 0.2351, 0.3294, 0.6933]]}}, "values": {"formation_energy_eV_per_atom": -2.16, "energy_above_hull_meV_per_atom": 4, "cohesive_energy_eV_per_atom": 4.99, "band_gap_eV": 0.76, "gap_is_direct": true, "least_direct_gap_eV": 0.76, "density_g_per_cm3": 3.81, "volume_Å3_per_atom": 27.85, "magnetic_order": "ferromagnetic", "kind_of_order_is_decided_in_this_method": false, "net_moment_μB_per_formula_unit": 1.0, "dimensions_of_bonding": 3, "is_polar": false, "nearest_neighbours_Å": {"Y–S": 2.77, "Ce–S": 2.86, "Rb–S": 3.27}, "neighbours": {"Rb1": "6 S (2 at 3.27 and 4 at 3.34 Å) [RbS₆ octahedron, angles 76 to 104°]", "Rb2": "6 S (2 at 3.28, 2 at 3.33 and 2 at 3.34 Å) [RbS₆ octahedron, angles 76 to 105°]", "Ce": "6 S at 2.86 Å [CeS₆ octahedron, angles 85 to 95°]", "Y": "6 S at 2.77 Å [YS₆ octahedron, angles 84 to 94°]", "S1": "2 Y at 2.77 Å, 1 Ce at 2.86 Å and 3 Rb (1 at 3.27 and 2 at 3.33 Å)", "S2": "2 Y at 2.77 Å, 1 Ce at 2.86 Å and 3 Rb (1 at 3.28 and 2 at 3.34 Å)"}, "lowest_mixture_of_other_formulas": [{"formula": "RbYS2", "space_group": "R-3m", "share_of_atoms": 0.667, "formation_energy_eV_per_atom": -2.182, "structure_is_from": "the Materials Project"}, {"formula": "RbCeS2", "space_group": "R-3m", "share_of_atoms": 0.333, "formation_energy_eV_per_atom": -2.128, "structure_is_from": "the Materials Project"}], "energy_above_that_mixture_meV_per_atom": 4}, "notes_on_the_results": {"notes": ["Through its 6 S, Ce shares edges with 6 Y. Through its 6 S, Y shares edges with 3 Ce and 3 Y. That count leaves out Rb.", "The magnetic order is undecided, since the lowest states are too close to rank with confidence. The spins lie 7.1 Å or more apart and hardly couple, so they would be paramagnetic at all but the lowest temperatures.", "The band gap is direct, at the zone-boundary point k = (0, 1, 0). Both edges of the gap belong to the majority spin. The valence bands are as high at Γ, to within 0.01 eV. Here k is in the reciprocal axes of the conventional cell."]}, "run_times": {"relaxation_and_ground_state": ["The learned potential PET-MAD, first guess at the structure, which DFT may not use (12 atoms): 15 s on 4 vCPUs (AMD EPYC).", "r²SCAN+rVV10 single point, 2 runs (12 atoms): 17 s (30 k-points, spin-polarised) and 19 s (63 k-points, light settings) on 4 vCPUs (Intel Xeon).", "r²SCAN+rVV10 single point, 8 runs (spin-polarised): from 6 s (12 atoms, 63 k-points, light settings) to 52 s (24 atoms, 81 k-points) on 16 vCPUs, summing to 3.3 min.", "r²SCAN+rVV10 relaxation (12 atoms, 4×4×4 k-mesh, spin-polarised, 4 steps): 22 s on 16 vCPUs (Intel Xeon).", "r²SCAN+rVV10 single point, 3 runs (spin-polarised): from 14 s (24 atoms, 32 k-points, light settings) to 48 s (12 atoms, 192 k-points) on 16 vCPUs, summing to 1.8 min.", "r²SCAN+rVV10 single point with band energies, 3 runs (12 atoms, 162 k-points, spin-polarised): from 20 s (bands at 30 k-points) to 36 s (bands at 136 k-points) on 16 vCPUs (Intel Xeon), summing to 79 s.", "Together these used 1.9 vCPU-hours."]}}